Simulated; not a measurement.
{"material": "amorphous Zr₀.₈Nb₀.₂O₂.₁ on 4H-SiC", "family": "amorphous insulators on GaN and silicon carbide", "design": {"channel": "4H-SiC", "host": "Zr", "guest": "Nb", "share": 0.2, "nitrogen": 0}, "what": "one periodic stack of amorphous Zr₀.₈Nb₀.₂O₂.₁ and 4H-SiC(0001), with two interfaces", "formula": "Nb6Zr24C120H24O75Si120", "method": "Quenched from the melt with the learned potential PET-MAD, and partly relaxed in r²SCAN with the channel's inner planes held. The barriers use this stack's line-up, HSE06 edges for the channel, and dielectric-dependent PBE0 edges for the vibrating glass. The channel is two mirrored halves, whose backs are capped with hydrogen and face each other across a gap.", "check_against_measurements": {"summary": "Barriers for holes were compared with 18 photoemission values from three groups, mostly of simple oxides on GaN. A change of insulator within one group's values was 0.63 eV off, against 1.03 eV for predicting no change, but among the metal oxides alone it was hardly better than predicting no change. Barriers for electrons failed the same check (1.6 eV off, no better than no change), and oxynitrides, the interface's own dipole and the other properties are unchecked.", "properties": {"barrier for holes": {"bar": "missed, with an error in a change of 0.63 eV, where 0.5 was allowed and predicting no change gives 1.03", "least_change_taken_as_resolved": "0.65 eV"}}, "failed": {"barrier for electrons": "an error in a change of 1.63 eV, against a bar of 0.50 and 1.60 for predicting no change"}}, "known_limit": "Against 12 measured cases on GaN and SiC, ten of this method's conduction edges were within about 0.8 eV, as often high as low. MgO's was about 3 eV too low, and that of an oxide of Al and Ti 1.5 eV too high. So a change in the barrier for electrons between insulators was no better than predicting none.", "caveats": ["By our own rule, a cell is partly crystallised if its cations' strongest Bragg peak is over half a perfect crystal's. Glassy ones have 0.15 to 0.4 of it, and some lie between.", "The hybrid's gaps of these glasses can miss those of real films by about 2 eV either way. Silica's is 9.9 eV against a measured 8.9 (Afanas'ev and Stesmans, 2000), and MgO's barriers on GaN are 2.3 eV for holes and 0.1 for electrons, against a measured 1.2 and 2.8 (Supardan and colleagues, 2019)."], "quench_ps": 13.8, "partly_crystallised": false, "strongest_bragg_peak_of_the_cations": 0.342, "barriers_ev": {"electrons": 0.406, "holes": 1.736}, "r2scan_gap_at_one_k_point_ev": 2.102, "largest_force_left_ev_angstrom": 0.142, "structure_from_learned_potential": {"lattice_angstrom": [[9.228, 5.328, 0.0], [-9.228, 5.328, 0.0], [0.0, 0.0, 44.174]], "sites_fractional": [["Si", 0.9956, 0.4983, 0.6193], ["Si", 0.169, 0.8352, 0.62], ["Si", 0.0029, 0.9998, 0.6223], ["Si", 0.1626, 0.3342, 0.6215], ["Si", 0.3304, 0.6699, 0.6184], ["Si", 0.3338, 0.1722, 0.6213], ["Si", 0.4937, 0.5047, 0.6221], ["Si", 0.6673, 0.8383, 0.6199], ["Si", 0.5009, 0.0037, 0.6206], ["Si", 0.6623, 0.3386, 0.62], ["Si", 0.8391, 0.6716, 0.6218], ["Si", 0.8307, 0.1674, 0.6199], ["C", 0.1624, 0.6663, 0.6055], ["C", 0.3349, 0.0043, 0.6069], ["C", 0.1655, 0.1685, 0.6073], ["C", 0.3293, 0.5009, 0.6062], ["C", 0.5, 0.8369, 0.6056], ["C", 0.4978, 0.3393, 0.6064], ["C", 0.6672, 0.6685, 0.6084], ["C", 0.8363, 0.0024, 0.6065], ["C", 0.6653, 0.1714, 0.6065], ["C", 0.8311, 0.5025, 0.6061], ["C", 0.0015, 0.8354, 0.6061], ["C", 0.9978, 0.3333, 0.6059], ["Si", 0.1655, 0.6664, 0.5631], ["Si", 0.3337, 0.001, 0.5638], ["Si", 0.1662, 0.1668, 0.5641], ["Si", 0.3326, 0.4994, 0.5635], ["Si", 0.5002, 0.8343, 0.5632], ["Si", 0.4995, 0.3346, 0.5637], ["Si", 0.6668, 0.6666, 0.5643], ["Si", 0.8344, 0.0004, 0.5637], ["Si", 0.6662, 0.1676, 0.5635], ["Si", 0.8328, 0.5006, 0.5634], ["Si", 1.0, 0.8337, 0.5636], ["Si", 0.9998, 0.3332, 0.5633], ["C", 0.1667, 0.5, 0.5492], ["C", 0.3333, 0.8333, 0.5492], ["C", 0.1667, 1.0, 0.5492], ["C", 0.3333, 0.3333, 0.5492], ["C", 0.5, 0.6667, 0.5492], ["C", 0.5, 0.1667, 0.5492], ["C", 0.6667, 0.5, 0.5492], ["C", 0.8333, 0.8333, 0.5492], ["C", 0.6667, 1.0, 0.5492], ["C", 0.8333, 0.3333, 0.5492], ["C", 0.0, 0.6667, 0.5492], ["C", 0.0, 0.1667, 0.5492], ["Si", 0.1667, 0.5, 0.5064], ["Si", 0.3333, 0.8333, 0.5064], ["Si", 0.1667, 1.0, 0.5064], ["Si", 0.3333, 0.3333, 0.5064], ["Si", 0.5, 0.6667, 0.5064], ["Si", 0.5, 0.1667, 0.5064], ["Si", 0.6667, 0.5, 0.5064], ["Si", 0.8333, 0.8333, 0.5064], ["Si", 0.6667, 1.0, 0.5064], ["Si", 0.8333, 0.3333, 0.5064], ["Si", 0.0, 0.6667, 0.5064], ["Si", 0.0, 0.1667, 0.5064], ["C", 0.1667, 0.6667, 0.4921], ["C", 0.3333, 0.0, 0.4921], ["C", 0.1667, 0.1667, 0.4921], ["C", 0.3333, 0.5, 0.4921], ["C", 0.5, 0.8333, 0.4921], ["C", 0.5, 0.3333, 0.4921], ["C", 0.6667, 0.6667, 0.4921], ["C", 0.8333, 0.0, 0.4921], ["C", 0.6667, 0.1667, 0.4921], ["C", 0.8333, 0.5, 0.4921], ["C", 0.0, 0.8333, 0.4921], ["C", 0.0, 0.3333, 0.4921], ["Si", 0.1667, 0.6667, 0.4494], ["Si", 0.3333, 0.0, 0.4494], ["Si", 0.1667, 0.1667, 0.4494], ["Si", 0.3333, 0.5, 0.4494], ["Si", 0.5, 0.8333, 0.4494], ["Si", 0.5, 0.3333, 0.4494], ["Si", 0.6667, 0.6667, 0.4494], ["Si", 0.8333, 0.0, 0.4494], ["Si", 0.6667, 0.1667, 0.4494], ["Si", 0.8333, 0.5, 0.4494], ["Si", 0.0, 0.8333, 0.4494], ["Si", 0.0, 0.3333, 0.4494], ["C", 1.0, 0.5, 0.4352], ["C", 0.1667, 0.8333, 0.4352], ["C", 0.0, 0.0, 0.4352], ["C", 0.1667, 0.3333, 0.4352], ["C", 0.3333, 0.6667, 0.4352], ["C", 0.3333, 0.1667, 0.4352], ["C", 0.5, 0.5, 0.4352], ["C", 0.6667, 0.8333, 0.4352], ["C", 0.5, 1.0, 0.4352], ["C", 0.6667, 0.3333, 0.4352], ["C", 0.8333, 0.6667, 0.4352], ["C", 0.8333, 0.1667, 0.4352], ["Si", 1.0, 0.5, 0.3924], ["Si", 0.1667, 0.8333, 0.3924], ["Si", 0.0, 0.0, 0.3924], ["Si", 0.1667, 0.3333, 0.3924], ["Si", 0.3333, 0.6667, 0.3924], ["Si", 0.3333, 0.1667, 0.3924], ["Si", 0.5, 0.5, 0.3924], ["Si", 0.6667, 0.8333, 0.3924], ["Si", 0.5, 1.0, 0.3924], ["Si", 0.6667, 0.3333, 0.3924], ["Si", 0.8333, 0.6667, 0.3924], ["Si", 0.8333, 0.1667, 0.3924], ["C", 0.1667, 0.6667, 0.3781], ["C", 0.3333, 0.0, 0.3781], ["C", 0.1667, 0.1667, 0.3781], ["C", 0.3333, 0.5, 0.3781], ["C", 0.5, 0.8333, 0.3781], ["C", 0.5, 0.3333, 0.3781], ["C", 0.6667, 0.6667, 0.3781], ["C", 0.8333, 0.0, 0.3781], ["C", 0.6667, 0.1667, 0.3781], ["C", 0.8333, 0.5, 0.3781], ["C", 0.0, 0.8333, 0.3781], ["C", 0.0, 0.3333, 0.3781], ["H", 0.1667, 0.6667, 0.3539], ["H", 0.3333, 0.0, 0.3539], ["H", 0.1667, 0.1667, 0.3539], ["H", 0.3333, 0.5, 0.3539], ["H", 0.5, 0.8333, 0.3539], ["H", 0.5, 0.3333, 0.3539], ["H", 0.6667, 0.6667, 0.3539], ["H", 0.8333, 0.0, 0.3539], ["H", 0.6667, 0.1667, 0.3539], ["H", 0.8333, 0.5, 0.3539], ["H", 0.0, 0.8333, 0.3539], ["H", 0.0, 0.3333, 0.3539], ["Si", 0.0027, 0.5088, 0.9977], ["Si", 0.1718, 0.8398, 0.0009], ["Si", 0.9977, 0.0033, 0.9983], ["Si", 0.1654, 0.3343, 0.9992], ["Si", 0.3337, 0.6683, 0.0005], ["Si", 0.3292, 0.1699, 0.0014], ["Si", 0.5008, 0.5018, 0.9992], ["Si", 0.6684, 0.8374, 0.9995], ["Si", 0.5044, 0.0081, 0.0003], ["Si", 0.6651, 0.3359, 0.001], ["Si", 0.8342, 0.6653, 0.9994], ["Si", 0.8352, 0.1731, 0.001], ["C", 0.168, 0.6706, 0.0143], ["C", 0.3361, 0.0053, 0.0145], ["C", 0.1625, 0.1672, 0.0147], ["C", 0.3341, 0.5018, 0.0135], ["C", 0.5006, 0.837, 0.0135], ["C", 0.4992, 0.3356, 0.0148], ["C", 0.6683, 0.669, 0.0133], ["C", 0.8338, 0.0041, 0.0141], ["C", 0.6684, 0.1717, 0.0152], ["C", 0.8341, 0.5007, 0.014], ["C", 0.0006, 0.836, 0.0127], ["C", 0.0021, 0.3409, 0.0133], ["Si", 0.1665, 0.6668, 0.0569], ["Si", 0.3339, 0.0008, 0.0572], ["Si", 0.1654, 0.1665, 0.057], ["Si", 0.3334, 0.5, 0.0566], ["Si", 0.5001, 0.834, 0.0567], ["Si", 0.5, 0.3339, 0.0572], ["Si", 0.667, 0.6669, 0.0565], ["Si", 0.8337, 0.0008, 0.0568], ["Si", 0.6669, 0.1675, 0.0574], ["Si", 0.8337, 0.4999, 0.0568], ["Si", 1.0, 0.8339, 0.0564], ["Si", 0.0005, 0.3351, 0.0564], ["C", 0.1667, 0.5, 0.0711], ["C", 0.3333, 0.8333, 0.0711], ["C", 0.1667, 1.0, 0.0711], ["C", 0.3333, 0.3333, 0.0711], ["C", 0.5, 0.6667, 0.0711], ["C", 0.5, 0.1667, 0.0711], ["C", 0.6667, 0.5, 0.0711], ["C", 0.8333, 0.8333, 0.0711], ["C", 0.6667, 1.0, 0.0711], ["C", 0.8333, 0.3333, 0.0711], ["C", 0.0, 0.6667, 0.0711], ["C", 0.0, 0.1667, 0.0711], ["Si", 0.1667, 0.5, 0.114], ["Si", 0.3333, 0.8333, 0.114], ["Si", 0.1667, 1.0, 0.114], ["Si", 0.3333, 0.3333, 0.114], ["Si", 0.5, 0.6667, 0.114], ["Si", 0.5, 0.1667, 0.114], ["Si", 0.6667, 0.5, 0.114], ["Si", 0.8333, 0.8333, 0.114], ["Si", 0.6667, 1.0, 0.114], ["Si", 0.8333, 0.3333, 0.114], ["Si", 0.0, 0.6667, 0.114], ["Si", 0.0, 0.1667, 0.114], ["C", 0.1667, 0.6667, 0.1283], ["C", 0.3333, 0.0, 0.1283], ["C", 0.1667, 0.1667, 0.1283], ["C", 0.3333, 0.5, 0.1283], ["C", 0.5, 0.8333, 0.1283], ["C", 0.5, 0.3333, 0.1283], ["C", 0.6667, 0.6667, 0.1283], ["C", 0.8333, 0.0, 0.1283], ["C", 0.6667, 0.1667, 0.1283], ["C", 0.8333, 0.5, 0.1283], ["C", 0.0, 0.8333, 0.1283], ["C", 0.0, 0.3333, 0.1283], ["Si", 0.1667, 0.6667, 0.171], ["Si", 0.3333, 0.0, 0.171], ["Si", 0.1667, 0.1667, 0.171], ["Si", 0.3333, 0.5, 0.171], ["Si", 0.5, 0.8333, 0.171], ["Si", 0.5, 0.3333, 0.171], ["Si", 0.6667, 0.6667, 0.171], ["Si", 0.8333, 0.0, 0.171], ["Si", 0.6667, 0.1667, 0.171], ["Si", 0.8333, 0.5, 0.171], ["Si", 0.0, 0.8333, 0.171], ["Si", 0.0, 0.3333, 0.171], ["C", 1.0, 0.5, 0.1851], ["C", 0.1667, 0.8333, 0.1851], ["C", 0.0, 0.0, 0.1851], ["C", 0.1667, 0.3333, 0.1851], ["C", 0.3333, 0.6667, 0.1851], ["C", 0.3333, 0.1667, 0.1851], ["C", 0.5, 0.5, 0.1851], ["C", 0.6667, 0.8333, 0.1851], ["C", 0.5, 1.0, 0.1851], ["C", 0.6667, 0.3333, 0.1851], ["C", 0.8333, 0.6667, 0.1851], ["C", 0.8333, 0.1667, 0.1851], ["Si", 1.0, 0.5, 0.228], ["Si", 0.1667, 0.8333, 0.228], ["Si", 0.0, 0.0, 0.228], ["Si", 0.1667, 0.3333, 0.228], ["Si", 0.3333, 0.6667, 0.228], ["Si", 0.3333, 0.1667, 0.228], ["Si", 0.5, 0.5, 0.228], ["Si", 0.6667, 0.8333, 0.228], ["Si", 0.5, 1.0, 0.228], ["Si", 0.6667, 0.3333, 0.228], ["Si", 0.8333, 0.6667, 0.228], ["Si", 0.8333, 0.1667, 0.228], ["C", 0.1667, 0.6667, 0.2423], ["C", 0.3333, 0.0, 0.2423], ["C", 0.1667, 0.1667, 0.2423], ["C", 0.3333, 0.5, 0.2423], ["C", 0.5, 0.8333, 0.2423], ["C", 0.5, 0.3333, 0.2423], ["C", 0.6667, 0.6667, 0.2423], ["C", 0.8333, 0.0, 0.2423], ["C", 0.6667, 0.1667, 0.2423], ["C", 0.8333, 0.5, 0.2423], ["C", 0.0, 0.8333, 0.2423], ["C", 0.0, 0.3333, 0.2423], ["H", 0.1667, 0.6667, 0.2665], ["H", 0.3333, 0.0, 0.2665], ["H", 0.1667, 0.1667, 0.2665], ["H", 0.3333, 0.5, 0.2665], ["H", 0.5, 0.8333, 0.2665], ["H", 0.5, 0.3333, 0.2665], ["H", 0.6667, 0.6667, 0.2665], ["H", 0.8333, 0.0, 0.2665], ["H", 0.6667, 0.1667, 0.2665], ["H", 0.8333, 0.5, 0.2665], ["H", 0.0, 0.8333, 0.2665], ["H", 0.0, 0.3333, 0.2665], ["O", 0.9895, 0.0055, 0.9612], ["O", 0.1735, 0.3488, 0.8993], ["Zr", 0.4234, 0.2164, 0.871], ["O", 0.5257, 0.7712, 0.7047], ["O", 0.6085, 0.3358, 0.843], ["O", 0.0061, 0.4106, 0.8563], ["O", 0.5247, 0.0345, 0.9634], ["O", 0.8037, 0.534, 0.8837], ["Zr", 0.7822, 0.892, 0.924], ["O", 0.148, 0.3343, 0.6587], ["O", 0.6736, 0.4909, 0.709], ["O", 0.805, 0.718, 0.9132], ["O", 0.8307, 0.3634, 0.9155], ["Zr", 0.9812, 0.274, 0.6901], ["O", 0.2946, 0.1764, 0.9085], ["O", 0.578, 0.2319, 0.77], ["O", 0.176, 0.8352, 0.6567], ["O", 0.3713, 0.8403, 0.9085], ["O", 0.5334, 0.9918, 0.7242], ["O", 0.1579, 0.3228, 0.9628], ["O", 0.3245, 0.6694, 0.9629], ["O", 0.1529, 0.7044, 0.7961], ["O", 0.6544, 0.3313, 0.9628], ["Zr", 0.4138, 0.0634, 0.7487], ["Zr", 0.1671, 0.3468, 0.8568], ["O", 0.3135, 0.6548, 0.7412], ["O", 0.4259, 0.908, 0.7811], ["O", 0.3652, 0.4319, 0.7167], ["O", 0.6737, 0.841, 0.963], ["O", 0.0545, 0.4561, 0.7665], ["Zr", 0.1244, 0.1794, 0.9294], ["O", 0.4589, 0.5453, 0.8521], ["O", 0.9566, 0.9566, 0.7874], ["Zr", 0.6621, 0.6241, 0.8764], ["O", 0.268, 0.2247, 0.8452], ["O", 0.6563, 0.3569, 0.658], ["O", 0.677, 0.0241, 0.9132], ["O", 0.0136, 0.9845, 0.6593], ["O", 0.6998, 0.7915, 0.7481], ["Nb", 0.8278, 0.4759, 0.6848], ["O", 0.9696, 0.4759, 0.6565], ["O", 0.1049, 0.8983, 0.8297], ["O", 0.8859, 0.5452, 0.8236], ["O", 0.1986, 0.852, 0.9634], ["Zr", 0.1226, 0.6768, 0.7453], ["Zr", 0.7895, 0.0882, 0.8185], ["O", 0.8213, 0.2936, 0.8096], ["Zr", 0.803, 0.3578, 0.866], ["O", 0.0487, 0.2134, 0.7293], ["O", 0.9511, 0.0564, 0.9049], ["O", 0.5228, 0.4232, 0.8963], ["O", 0.477, 0.6641, 0.7869], ["O", 0.0147, 0.5408, 0.9606], ["Nb", 0.6274, 0.9634, 0.6861], ["O", 0.4707, 0.5057, 0.6596], ["O", 0.8364, 0.3378, 0.7069], ["O", 0.8386, 0.6447, 0.9628], ["O", 0.6965, 0.5523, 0.7795], ["Zr", 0.9189, 0.7465, 0.8101], ["O", 0.9333, 0.8738, 0.7217], ["O", 0.7111, 0.1335, 0.859], ["O", 0.6228, 0.7898, 0.8897], ["O", 0.2927, 0.0556, 0.7884], ["O", 0.5012, 0.487, 0.9624], ["Zr", 0.2963, 0.8994, 0.8172], ["O", 0.9576, 0.7027, 0.7656], ["Zr", 0.6811, 0.378, 0.7997], ["O", 0.3247, 0.6741, 0.6548], ["O", 0.7628, 0.7173, 0.8377], ["Zr", 0.0405, 0.4922, 0.8108], ["Nb", 0.4461, 0.6755, 0.8269], ["O", 0.8247, 0.1811, 0.9639], ["Zr", 0.3453, 0.5832, 0.691], ["O", 0.2345, 0.5088, 0.823], ["Nb", 0.8799, 0.5719, 0.9261], ["Zr", 0.7815, 0.6599, 0.74], ["Zr", 0.2037, 0.4037, 0.749], ["Zr", 0.1478, 0.107, 0.807], ["O", 0.8224, 0.1611, 0.6569], ["O", 0.9621, 0.6411, 0.7105], ["O", 0.8657, 0.674, 0.6593], ["Zr", 0.4774, 0.3212, 0.9369], ["O", 0.8043, 0.0572, 0.7077], ["O", 0.3876, 0.1847, 0.7192], ["O", 0.3191, 0.1747, 0.9646], ["O", 0.5183, 0.0083, 0.658], ["O", 0.1333, 0.4774, 0.7072], ["Nb", 0.6797, 0.169, 0.9363], ["Zr", 0.5403, 0.9346, 0.8741], ["O", 0.6677, 0.8569, 0.6565], ["O", 0.3543, 0.7728, 0.8462], ["Zr", 0.0518, 0.8531, 0.6874], ["O", 0.6164, 0.8848, 0.8332], ["O", 0.5512, 0.1954, 0.9079], ["Zr", 0.4629, 0.3389, 0.6898], ["O", 0.347, 0.1915, 0.6578], ["O", 0.001, 0.1698, 0.8306], ["O", 0.2106, 0.8712, 0.7262], ["Nb", 0.2343, 0.7391, 0.9364], ["O", 0.0651, 0.6801, 0.9109], ["Zr", 0.8859, 0.006, 0.7468], ["O", 0.2099, 0.2793, 0.781], ["O", 0.4139, 0.0328, 0.854], ["O", 0.741, 0.0256, 0.7748], ["Zr", 0.5218, 0.821, 0.7533]]}, "structure_after_r2scan": {"lattice_angstrom": [[9.228, 5.328, 0.0], [-9.228, 5.328, 0.0], [0.0, 0.0, 44.174]], "sites_fractional": [["Si", 0.9946, 0.4953, 0.6188], ["Si", 0.1675, 0.8319, 0.6204], ["Si", 0.9981, 0.9977, 0.6206], ["Si", 0.1623, 0.3309, 0.6215], ["Si", 0.3293, 0.6647, 0.6196], ["Si", 0.3318, 0.1663, 0.6212], ["Si", 0.4928, 0.4982, 0.6222], ["Si", 0.6655, 0.8327, 0.6194], ["Si", 0.5012, 0.9977, 0.6216], ["Si", 0.6608, 0.3319, 0.6196], ["Si", 0.8317, 0.6637, 0.62], ["Si", 0.831, 0.164, 0.6199], ["C", 0.1626, 0.664, 0.6061], ["C", 0.3345, 0.9996, 0.6074], ["C", 0.1645, 0.1652, 0.6071], ["C", 0.329, 0.4973, 0.6065], ["C", 0.4977, 0.8316, 0.6059], ["C", 0.4965, 0.3338, 0.6064], ["C", 0.6636, 0.6634, 0.6074], ["C", 0.8328, 0.9987, 0.6058], ["C", 0.6644, 0.1661, 0.6067], ["C", 0.8289, 0.4972, 0.6056], ["C", 0.999, 0.8315, 0.6063], ["C", 0.9978, 0.3307, 0.6059], ["Si", 0.1658, 0.6661, 0.5633], ["Si", 0.3339, 0.0, 0.564], ["Si", 0.1662, 0.1665, 0.5639], ["Si", 0.3325, 0.499, 0.5637], ["Si", 0.4995, 0.8332, 0.5634], ["Si", 0.4992, 0.3337, 0.5637], ["Si", 0.6657, 0.6655, 0.5639], ["Si", 0.8337, 0.9999, 0.5633], ["Si", 0.666, 0.1664, 0.5636], ["Si", 0.8323, 0.4995, 0.5631], ["Si", 0.9998, 0.8331, 0.5635], ["Si", 0.9999, 0.3326, 0.5633], ["C", 0.1667, 0.5, 0.5492], ["C", 0.3333, 0.8333, 0.5492], ["C", 0.1667, 1.0, 0.5492], ["C", 0.3333, 0.3333, 0.5492], ["C", 0.5, 0.6667, 0.5492], ["C", 0.5, 0.1667, 0.5492], ["C", 0.6667, 0.5, 0.5492], ["C", 0.8333, 0.8333, 0.5492], ["C", 0.6667, 1.0, 0.5492], ["C", 0.8333, 0.3333, 0.5492], ["C", 0.0, 0.6667, 0.5492], ["C", 0.0, 0.1667, 0.5492], ["Si", 0.1667, 0.5, 0.5064], ["Si", 0.3333, 0.8333, 0.5064], ["Si", 0.1667, 1.0, 0.5064], ["Si", 0.3333, 0.3333, 0.5064], ["Si", 0.5, 0.6667, 0.5064], ["Si", 0.5, 0.1667, 0.5064], ["Si", 0.6667, 0.5, 0.5064], ["Si", 0.8333, 0.8333, 0.5064], ["Si", 0.6667, 1.0, 0.5064], ["Si", 0.8333, 0.3333, 0.5064], ["Si", 0.0, 0.6667, 0.5064], ["Si", 0.0, 0.1667, 0.5064], ["C", 0.1667, 0.6667, 0.4921], ["C", 0.3333, 0.0, 0.4921], ["C", 0.1667, 0.1667, 0.4921], ["C", 0.3333, 0.5, 0.4921], ["C", 0.5, 0.8333, 0.4921], ["C", 0.5, 0.3333, 0.4921], ["C", 0.6667, 0.6667, 0.4921], ["C", 0.8333, 0.0, 0.4921], ["C", 0.6667, 0.1667, 0.4921], ["C", 0.8333, 0.5, 0.4921], ["C", 0.0, 0.8333, 0.4921], ["C", 0.0, 0.3333, 0.4921], ["Si", 0.1667, 0.6667, 0.4494], ["Si", 0.3333, 0.0, 0.4494], ["Si", 0.1667, 0.1667, 0.4494], ["Si", 0.3333, 0.5, 0.4494], ["Si", 0.5, 0.8333, 0.4494], ["Si", 0.5, 0.3333, 0.4494], ["Si", 0.6667, 0.6667, 0.4494], ["Si", 0.8333, 0.0, 0.4494], ["Si", 0.6667, 0.1667, 0.4494], ["Si", 0.8333, 0.5, 0.4494], ["Si", 0.0, 0.8333, 0.4494], ["Si", 0.0, 0.3333, 0.4494], ["C", 1.0, 0.5, 0.4352], ["C", 0.1667, 0.8333, 0.4352], ["C", 0.0, 0.0, 0.4352], ["C", 0.1667, 0.3333, 0.4352], ["C", 0.3333, 0.6667, 0.4352], ["C", 0.3333, 0.1667, 0.4352], ["C", 0.5, 0.5, 0.4352], ["C", 0.6667, 0.8333, 0.4352], ["C", 0.5, 1.0, 0.4352], ["C", 0.6667, 0.3333, 0.4352], ["C", 0.8333, 0.6667, 0.4352], ["C", 0.8333, 0.1667, 0.4352], ["Si", 1.0, 0.5, 0.3924], ["Si", 0.1667, 0.8333, 0.3924], ["Si", 0.0, 0.0, 0.3924], ["Si", 0.1667, 0.3333, 0.3924], ["Si", 0.3333, 0.6667, 0.3924], ["Si", 0.3333, 0.1667, 0.3924], ["Si", 0.5, 0.5, 0.3924], ["Si", 0.6667, 0.8333, 0.3924], ["Si", 0.5, 1.0, 0.3924], ["Si", 0.6667, 0.3333, 0.3924], ["Si", 0.8333, 0.6667, 0.3924], ["Si", 0.8333, 0.1667, 0.3924], ["C", 0.1667, 0.6667, 0.3781], ["C", 0.3333, 0.0, 0.3781], ["C", 0.1667, 0.1667, 0.3781], ["C", 0.3333, 0.5, 0.3781], ["C", 0.5, 0.8333, 0.3781], ["C", 0.5, 0.3333, 0.3781], ["C", 0.6667, 0.6667, 0.3781], ["C", 0.8333, 0.0, 0.3781], ["C", 0.6667, 0.1667, 0.3781], ["C", 0.8333, 0.5, 0.3781], ["C", 0.0, 0.8333, 0.3781], ["C", 0.0, 0.3333, 0.3781], ["H", 0.1667, 0.6667, 0.3539], ["H", 0.3333, 0.0, 0.3539], ["H", 0.1667, 0.1667, 0.3539], ["H", 0.3333, 0.5, 0.3539], ["H", 0.5, 0.8333, 0.3539], ["H", 0.5, 0.3333, 0.3539], ["H", 0.6667, 0.6667, 0.3539], ["H", 0.8333, 0.0, 0.3539], ["H", 0.6667, 0.1667, 0.3539], ["H", 0.8333, 0.5, 0.3539], ["H", 0.0, 0.8333, 0.3539], ["H", 0.0, 0.3333, 0.3539], ["Si", 0.0026, 0.5043, 0.9996], ["Si", 0.1732, 0.8378, 0.0005], ["Si", 0.9989, 0.0008, 0.9986], ["Si", 0.1661, 0.3328, 0.0001], ["Si", 0.3347, 0.6658, 0.0003], ["Si", 0.3318, 0.1702, 0.0013], ["Si", 0.5022, 0.4992, 0.9988], ["Si", 0.6712, 0.8348, 0.9985], ["Si", 0.5056, 0.0064, 0.9999], ["Si", 0.6674, 0.334, 0.0009], ["Si", 0.8347, 0.6623, 0.9995], ["Si", 0.8366, 0.1697, 0.0016], ["C", 0.1697, 0.6693, 0.0143], ["C", 0.3373, 0.0043, 0.014], ["C", 0.1639, 0.1653, 0.0148], ["C", 0.3356, 0.5002, 0.0134], ["C", 0.5027, 0.8353, 0.0127], ["C", 0.5015, 0.3343, 0.0147], ["C", 0.669, 0.6669, 0.013], ["C", 0.8348, 0.001, 0.0141], ["C", 0.6695, 0.1694, 0.0151], ["C", 0.8345, 0.4988, 0.0146], ["C", 0.0018, 0.8338, 0.0124], ["C", 0.0025, 0.3377, 0.0142], ["Si", 0.167, 0.6669, 0.057], ["Si", 0.3342, 0.0008, 0.057], ["Si", 0.1655, 0.166, 0.057], ["Si", 0.3339, 0.4999, 0.0566], ["Si", 0.5007, 0.8338, 0.0563], ["Si", 0.5003, 0.3336, 0.0571], ["Si", 0.6669, 0.6664, 0.0563], ["Si", 0.8338, 0.9999, 0.0568], ["Si", 0.6669, 0.1671, 0.0574], ["Si", 0.8333, 0.4993, 0.0571], ["Si", 0.0002, 0.8335, 0.0563], ["Si", 0.0004, 0.3344, 0.0569], ["C", 0.1667, 0.5, 0.0711], ["C", 0.3333, 0.8333, 0.0711], ["C", 0.1667, 1.0, 0.0711], ["C", 0.3333, 0.3333, 0.0711], ["C", 0.5, 0.6667, 0.0711], ["C", 0.5, 0.1667, 0.0711], ["C", 0.6667, 0.5, 0.0711], ["C", 0.8333, 0.8333, 0.0711], ["C", 0.6667, 1.0, 0.0711], ["C", 0.8333, 0.3333, 0.0711], ["C", 0.0, 0.6667, 0.0711], ["C", 0.0, 0.1667, 0.0711], ["Si", 0.1667, 0.5, 0.114], ["Si", 0.3333, 0.8333, 0.114], ["Si", 0.1667, 1.0, 0.114], ["Si", 0.3333, 0.3333, 0.114], ["Si", 0.5, 0.6667, 0.114], ["Si", 0.5, 0.1667, 0.114], ["Si", 0.6667, 0.5, 0.114], ["Si", 0.8333, 0.8333, 0.114], ["Si", 0.6667, 1.0, 0.114], ["Si", 0.8333, 0.3333, 0.114], ["Si", 0.0, 0.6667, 0.114], ["Si", 0.0, 0.1667, 0.114], ["C", 0.1667, 0.6667, 0.1283], ["C", 0.3333, 0.0, 0.1283], ["C", 0.1667, 0.1667, 0.1283], ["C", 0.3333, 0.5, 0.1283], ["C", 0.5, 0.8333, 0.1283], ["C", 0.5, 0.3333, 0.1283], ["C", 0.6667, 0.6667, 0.1283], ["C", 0.8333, 0.0, 0.1283], ["C", 0.6667, 0.1667, 0.1283], ["C", 0.8333, 0.5, 0.1283], ["C", 0.0, 0.8333, 0.1283], ["C", 0.0, 0.3333, 0.1283], ["Si", 0.1667, 0.6667, 0.171], ["Si", 0.3333, 0.0, 0.171], ["Si", 0.1667, 0.1667, 0.171], ["Si", 0.3333, 0.5, 0.171], ["Si", 0.5, 0.8333, 0.171], ["Si", 0.5, 0.3333, 0.171], ["Si", 0.6667, 0.6667, 0.171], ["Si", 0.8333, 0.0, 0.171], ["Si", 0.6667, 0.1667, 0.171], ["Si", 0.8333, 0.5, 0.171], ["Si", 0.0, 0.8333, 0.171], ["Si", 0.0, 0.3333, 0.171], ["C", 1.0, 0.5, 0.1851], ["C", 0.1667, 0.8333, 0.1851], ["C", 0.0, 0.0, 0.1851], ["C", 0.1667, 0.3333, 0.1851], ["C", 0.3333, 0.6667, 0.1851], ["C", 0.3333, 0.1667, 0.1851], ["C", 0.5, 0.5, 0.1851], ["C", 0.6667, 0.8333, 0.1851], ["C", 0.5, 1.0, 0.1851], ["C", 0.6667, 0.3333, 0.1851], ["C", 0.8333, 0.6667, 0.1851], ["C", 0.8333, 0.1667, 0.1851], ["Si", 1.0, 0.5, 0.228], ["Si", 0.1667, 0.8333, 0.228], ["Si", 0.0, 0.0, 0.228], ["Si", 0.1667, 0.3333, 0.228], ["Si", 0.3333, 0.6667, 0.228], ["Si", 0.3333, 0.1667, 0.228], ["Si", 0.5, 0.5, 0.228], ["Si", 0.6667, 0.8333, 0.228], ["Si", 0.5, 1.0, 0.228], ["Si", 0.6667, 0.3333, 0.228], ["Si", 0.8333, 0.6667, 0.228], ["Si", 0.8333, 0.1667, 0.228], ["C", 0.1667, 0.6667, 0.2423], ["C", 0.3333, 0.0, 0.2423], ["C", 0.1667, 0.1667, 0.2423], ["C", 0.3333, 0.5, 0.2423], ["C", 0.5, 0.8333, 0.2423], ["C", 0.5, 0.3333, 0.2423], ["C", 0.6667, 0.6667, 0.2423], ["C", 0.8333, 0.0, 0.2423], ["C", 0.6667, 0.1667, 0.2423], ["C", 0.8333, 0.5, 0.2423], ["C", 0.0, 0.8333, 0.2423], ["C", 0.0, 0.3333, 0.2423], ["H", 0.1667, 0.6667, 0.2665], ["H", 0.3333, 0.0, 0.2665], ["H", 0.1667, 0.1667, 0.2665], ["H", 0.3333, 0.5, 0.2665], ["H", 0.5, 0.8333, 0.2665], ["H", 0.5, 0.3333, 0.2665], ["H", 0.6667, 0.6667, 0.2665], ["H", 0.8333, 0.0, 0.2665], ["H", 0.6667, 0.1667, 0.2665], ["H", 0.8333, 0.5, 0.2665], ["H", 0.0, 0.8333, 0.2665], ["H", 0.0, 0.3333, 0.2665], ["O", 0.9938, 0.0034, 0.9608], ["O", 0.2078, 0.3425, 0.9028], ["Zr", 0.4152, 0.1941, 0.8703], ["O", 0.5289, 0.7441, 0.7038], ["O", 0.6022, 0.3082, 0.8443], ["O", 0.9756, 0.3463, 0.8604], ["O", 0.5262, 0.0318, 0.9627], ["O", 0.7945, 0.5108, 0.8909], ["Zr", 0.8083, 0.8995, 0.9243], ["O", 0.1513, 0.3298, 0.659], ["O", 0.6765, 0.4669, 0.7106], ["O", 0.844, 0.7404, 0.9125], ["O", 0.8498, 0.3514, 0.9185], ["Zr", 0.9812, 0.2439, 0.6909], ["O", 0.312, 0.1602, 0.9105], ["O", 0.5676, 0.19, 0.7744], ["O", 0.1672, 0.831, 0.6575], ["O", 0.3918, 0.8478, 0.9095], ["O", 0.5375, 0.96, 0.7261], ["O", 0.1567, 0.3213, 0.9638], ["O", 0.3257, 0.6637, 0.9627], ["O", 0.1314, 0.6652, 0.8124], ["O", 0.663, 0.3293, 0.9626], ["Zr", 0.407, 0.0229, 0.7503], ["Zr", 0.0981, 0.2483, 0.8674], ["O", 0.3214, 0.617, 0.7377], ["O", 0.423, 0.8666, 0.7836], ["O", 0.3563, 0.3946, 0.7151], ["O", 0.6868, 0.8389, 0.9618], ["O", 0.0922, 0.4502, 0.7713], ["Zr", 0.1515, 0.1815, 0.9335], ["O", 0.5104, 0.5506, 0.8473], ["O", 0.965, 0.9123, 0.784], ["Zr", 0.6845, 0.6247, 0.8778], ["O", 0.245, 0.1881, 0.8481], ["O", 0.6549, 0.3418, 0.6577], ["O", 0.7008, 0.0293, 0.912], ["O", 0.9977, 0.9855, 0.6581], ["O", 0.6995, 0.7522, 0.748], ["Nb", 0.8253, 0.4481, 0.6854], ["O", 0.9677, 0.4751, 0.6558], ["O", 0.1103, 0.8815, 0.8315], ["O", 0.8735, 0.4917, 0.8307], ["O", 0.1993, 0.8489, 0.9628], ["Zr", 0.1193, 0.6236, 0.7395], ["Zr", 0.7727, 0.0534, 0.8161], ["O", 0.8289, 0.2665, 0.8032], ["Zr", 0.7831, 0.3307, 0.8708], ["O", 0.0475, 0.1853, 0.731], ["O", 0.9863, 0.0795, 0.9012], ["O", 0.5211, 0.4179, 0.8955], ["O", 0.4465, 0.6148, 0.7869], ["O", 0.0091, 0.5279, 0.9626], ["Nb", 0.6216, 0.9374, 0.6873], ["O", 0.4728, 0.491, 0.6596], ["O", 0.8339, 0.3091, 0.7069], ["O", 0.8377, 0.6383, 0.9628], ["O", 0.7128, 0.53, 0.7826], ["Zr", 0.9424, 0.7045, 0.8122], ["O", 0.9402, 0.8433, 0.722], ["O", 0.7008, 0.1112, 0.8559], ["O", 0.6437, 0.7883, 0.8917], ["O", 0.2866, 0.0177, 0.789], ["O", 0.5046, 0.4829, 0.962], ["Zr", 0.2977, 0.8714, 0.8198], ["O", 0.9683, 0.6427, 0.7662], ["Zr", 0.6822, 0.3446, 0.8011], ["O", 0.3229, 0.6619, 0.6562], ["O", 0.8058, 0.7024, 0.8419], ["Zr", 0.0335, 0.4455, 0.8158], ["Nb", 0.4089, 0.6151, 0.8276], ["O", 0.8299, 0.1723, 0.9646], ["Zr", 0.3429, 0.5552, 0.6903], ["O", 0.2186, 0.4471, 0.8324], ["Nb", 0.8968, 0.562, 0.9296], ["Zr", 0.7932, 0.6288, 0.7424], ["Zr", 0.2129, 0.3733, 0.7507], ["Zr", 0.1404, 0.0696, 0.8076], ["O", 0.8298, 0.1577, 0.6568], ["O", 0.961, 0.6192, 0.7079], ["O", 0.8445, 0.6597, 0.6577], ["Zr", 0.4936, 0.3253, 0.9353], ["O", 0.8066, 0.0258, 0.7065], ["O", 0.4089, 0.1569, 0.7188], ["O", 0.3236, 0.1821, 0.9645], ["O", 0.5205, 0.9941, 0.6589], ["O", 0.1228, 0.4515, 0.7083], ["Nb", 0.6889, 0.1613, 0.9365], ["Zr", 0.5528, 0.9112, 0.8725], ["O", 0.6685, 0.8428, 0.656], ["O", 0.3638, 0.7468, 0.8493], ["Zr", 0.0083, 0.8277, 0.6806], ["O", 0.6198, 0.8591, 0.8329], ["O", 0.5811, 0.2054, 0.9051], ["Zr", 0.4636, 0.3126, 0.6904], ["O", 0.3406, 0.1783, 0.6578], ["O", 0.9745, 0.11, 0.8282], ["O", 0.2313, 0.8278, 0.7336], ["Nb", 0.2508, 0.7462, 0.9359], ["O", 0.0794, 0.665, 0.9112], ["Zr", 0.8871, 0.9723, 0.7469], ["O", 0.2198, 0.2498, 0.782], ["O", 0.4081, 0.0104, 0.8553], ["O", 0.7352, 0.9832, 0.7727], ["Zr", 0.5213, 0.7826, 0.7544]]}, "definitions": "The barrier for holes is the channel's valence edge less the insulator's, and that for electrons is the insulator's conduction edge less the channel's. By our own rule, the glass's valence edge passes over one filled level for every 20 anions, which in oxides usually puts it 0.2 to 0.7 eV under the highest, and with nitrogen can put it further. Its conduction edge passes over up to as many empty levels that are spread over fewer than ten atoms.", "run_times": ["r²SCAN and HSE06 on the channel's crystal (8 atoms): 8 s on 16 vCPUs (Intel Xeon).", "melt, quench and vibrations of the glass with PET-MAD, 6 runs (93 atoms): 754 to 887 s each on 4 vCPUs (Intel Xeon).", "r²SCAN relaxation of the glass in the DFT code, 6 runs (93 atoms): 118 to 529 s each on 16 vCPUs (AMD EPYC, Intel Xeon).", "levels of the glass in the DFT code, once with HSE06 and twice with dielectric-dependent PBE0, 6 runs (93 atoms): 171 to 803 s each on 16 vCPUs (AMD EPYC, Intel Xeon).", "melt and quench of the insulator on the channel with PET-MAD, 10 runs (273 atoms): 544 to 1,616 s each on 16 vCPUs (AMD EPYC, Intel Xeon).", "r²SCAN relaxation of the stack in the DFT code, 10 runs (369 atoms): 188 to 646 s each on 16 vCPUs (AMD EPYC, Intel Xeon)."]}